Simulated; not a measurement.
{"formula": "Cd3ZnS4", "space_group": "P-43m", "property": "point defect", "of": {"defect": "interstitial H"}, "method": {"name": "HSE06 supercell at one k-point, with the atoms held where r²SCAN left them after a search in PBEsol, and corrected for its size", "program": "VASP 6.6.1, with our DFT code for the band gap and the permittivities, and pydefect 0.10.1 for the correction", "known_error": "Hydrogen's levels were 0.09 eV from measured ones on average in eight semiconductors."}, "notes": ["Charges from +1 to −1 were calculated, in a supercell of 48 atoms whose images lie 10.0 Å apart. There, at one mean-value k-point, away from Γ, VASP relaxed ten defect structures with PBEsol, and then, with r²SCAN, the best at each charge that the defect held. A relaxation stops, often at its first step in the second functional, once it is predicted to gain under 4 meV more in the first or 8 meV in the second, and that gain is counted. One that runs out of steps may have up to 50 meV left. The size correction (after Kumagai and Oba) uses a static permittivity of 9.1.", "Only its likeliest places were calculated, so a lower one may have been missed. Only the nearest neighbours are listed, so longer bonds may be left out.", "The remaining notes are on the crystal's structure and ground state.", "The gap in r²SCAN is typically 20 to 30% too narrow, by our tests."], "values": {"host_band_gap_eV": 2.33, "stable_charges": [1, -1], "further_charges_may_be_stable": true, "transition_levels": [{"charges": "+1/-1", "above_valence_band_eV": 2.21, "below_conduction_band_eV": 0.12}]}, "structure": {"cell": {"a": 5.753}, "sites": [["Cd", "3c", 0, 0.5, 0.5], ["Zn", "1a", 0, 0, 0], ["S", "4e", 0.2365, 0.2365, 0.2365]], "relaxed_in": "r²SCAN", "starting_structure": "a calculated one from the Materials Project"}, "ground_state": {"method": "r²SCAN", "program": "our DFT code", "energy_above_hull_meV_per_atom": 13, "magnetic_order": "none"}, "notes_on_the_results": {"notes": ["VASP then ran HSE06 on three of the defect's structures and on the perfect cell, with the atoms held. Those are the states that were stable in r²SCAN or might become so, and the hybrid hasn't tested any other charge. The valence-band top is the perfect cell's highest level, moved by r²SCAN's step from its k-point to the true top, and the gap of 2.3 eV is HSE06's by our DFT code.", "As the Fermi level rises through the gap, the defect's charge goes from +1 to −1. (+1/−1) lies 2.21 eV above the valence-band top and 0.12 eV below the conduction-band bottom. It takes more than one electron at once, but there the charge 0 lies 0.10 eV higher by a hydrogen-like estimate, so near that a negative U isn't shown.", "Counting from the valence-band top, the study from r²SCAN's energies, in the same gap, has (+1/−1) at 2.08 eV.", "At a charge of +1, it has 1 S at 1.35 Å, and one Zn atom has moved 0.8 Å away from it. At a charge of −1, it has 3 Cd at 2.06 Å."]}, "run_times": {"this_property": ["Our DFT code, r²SCAN single point (8 atoms, 54 k-points): 11 s on 4 vCPUs (Intel Xeon).", "Our DFT code, HSE06 single point (8 atoms, 54 k-points): 15 s on 16 vCPUs (AMD EPYC).", "Our DFT code, r²SCAN single point with band energies (8 atoms, 5×5×5 k-mesh, bands at 4 k-points): 6 s on 4 vCPUs (AMD EPYC).", "Our DFT code, r²SCAN DFPT Γ-point phonons, permittivity and Born charges with their ground state (8 atoms, 5×5×5 k-mesh, further k-points of its own for the field's response): 21 s on 16 vCPUs (AMD EPYC).", "pydefect, finite-size charge corrections, 16 runs: 2 to 3 s each on 4 vCPUs, summing to 36 s.", "Its runs, timed or not, include those on the perfect crystal, and the semilocal search for the defect's structures."]}}